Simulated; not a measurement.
{"formula": "Sc3Ga2Al", "space_group": "Cmmm", "property": "relaxed structure and formation energy", "method": {"name": "r²SCAN", "program": "dft", "known_error": "On alloys and other crystals with few anions or none in our tests, it missed measured formation enthalpies by 0.05 eV per atom and volumes by 1.5% on average. Its competing phases and elements may have used any of our builds. Put on one zero, their energies agreed within 0.13 meV per atom in nine of ten, but about one magnetic run in fifty ended in another state."}, "notes": ["A learned potential took the relaxation's first steps, and DFT finished it. No distortion of lower symmetry was looked for, except any that an order of spins or orbitals brings, so the crystal may be unstable against one.", "The hull is built from a list of measured and predicted phases of these elements, in the same method. Most of those were relaxed by a learned potential and then loosely by DFT, which in a few left the potential's cell as it was.", "In our tests the cohesive energies of 22 transition metals missed by 0.4 eV per atom on average, and a compound carries its elements' errors in proportion.", "The states at the Fermi level are averaged over about 0.1 eV.", "A label such as Sc1 counts that element's sites, in the structure's order.", "The formation energy is relative to hcp Sc (ferromagnetic in r²SCAN, unlike the real metal; the moments lower that metal by about 40 meV per Sc atom), α-Ga and fcc Al."], "caution": "Some of these results are doubtful; see the notes after them.", "values": {"formation_energy_eV_per_atom": -0.573, "energy_above_hull_meV_per_atom": 57, "cohesive_energy_eV_per_atom": 4.13, "band_gap_eV": 0.0, "states_at_fermi_level_per_eV_per_atom": 0.39, "unenhanced_sommerfeld_coefficient_mJ_per_K2_per_mol_of_atoms": 0.93, "density_g_per_cm3": 4.43, "volume_Å3_per_atom": 18.81, "magnetic_order": "none", "dimensions_of_bonding": 3, "is_polar": false, "nearest_neighbours_Å": {"Sc–Ga": 2.86, "Sc–Al": 2.9}, "neighbours": {"Sc1": "4 Ga at 2.86 Å, 4 Al at 2.90 Å and 6 Sc (2 at 3.35 and 4 at 3.39 Å)", "Sc2": "6 Ga at 2.90 Å, 2 Al at 2.95 Å and 6 Sc (2 at 3.27, 2 at 3.35 and 2 at 3.39 Å)", "Ga": "8 Sc (2 at 2.86 and 6 at 2.90 Å) and 2 Al at 3.31 Å", "Al": "8 Sc (4 at 2.90 and 4 at 2.95 Å) and 4 Ga at 3.31 Å"}, "shortest_distances_of_other_pairs_Å": {"Ga–Ga": 3.35, "Al–Al": 3.35}, "lowest_mixture_of_other_formulas": [{"formula": "Sc3Ga2", "space_group": "I4/mcm", "share_of_atoms": 0.556, "formation_energy_eV_per_atom": -0.643, "structure_is_from": "the Materials Project"}, {"formula": "Sc2Ga2Al", "space_group": "P4/mbm", "share_of_atoms": 0.278, "formation_energy_eV_per_atom": -0.663, "structure_is_from": "Alexandria"}, {"formula": "ScAl2", "space_group": "Fd-3m", "share_of_atoms": 0.167, "formation_energy_eV_per_atom": -0.53, "structure_is_from": "the Materials Project"}], "energy_above_that_mixture_meV_per_atom": 57}, "structure": {"cell": {"a": 4.736, "b": 14.218, "c": 3.353}, "sites": [["Sc", "2a", 0, 0, 0], ["Sc", "4i", 0, 0.3293, 0], ["Ga", "4j", 0, 0.1626, 0.5], ["Al", "2c", 0.5, 0, 0.5]], "relaxed_in": "r²SCAN", "before_relaxation": {"source": "a calculated one from the Alexandria database", "space_group": "Cmmm", "cell": {"a": 4.759, "b": 14.296, "c": 3.359}, "sites": [["Sc", "2a", 0, 0, 0], ["Sc", "4i", 0, 0.3299, 0], ["Ga", "4j", 0, 0.1633, 0.5], ["Al", "2c", 0.5, 0, 0.5]]}}, "notes_on_the_results": {"notes": ["Another structure of this formula, one from Alexandria in space group P4/mmm, lies 2 meV per atom below the crystal, which counts as a tie, and has nearly the same volume.", "No lower state came from starting with parallel spins."]}, "run_times": {"relaxation_and_ground_state": ["The learned potential PET-MAD, first guess at the structure, which DFT may not use (6 atoms): 24 s on 4 vCPUs (AMD EPYC).", "r²SCAN single point, 5 runs (6 atoms): from 5 s (288 k-points, light settings) to 10 s (768 k-points) on 4 vCPUs (AMD EPYC), summing to 39 s.", "r²SCAN relaxation (6 atoms, 336 k-points, 5 steps): 12 s on 4 vCPUs (AMD EPYC).", "r²SCAN relaxation (6 atoms, 768 k-points, 4 steps): 9 s on 16 vCPUs (Intel Xeon).", "r²SCAN single point with band energies (6 atoms, 384 k-points, bands at 334 k-points): 5 s on 16 vCPUs (AMD EPYC).", "Together these used 8.7 vCPU-minutes."]}}